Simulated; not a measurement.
{"formula": "Bi2Mo2O9", "space_group": "P2_1/c", "property": "relaxed structure and ground state", "method": {"name": "LDA", "program": "dft", "in_general": "The crystal is relaxed with density functional theory in a plane-wave PAW code, using LDA, the local density approximation, with spin. DFT starts from a learned potential's guess (PET-MAD or PET-OMat) where that lies near the starting structure, and from the starting structure too where the guess goes far. A few collinear magnetic orders are tried wherever a moment survives, and the relaxation keeps the starting symmetry unless such an order lowers it. All this is at 0 K, for perfectly ordered crystals, without zero-point energy, spin–orbit coupling, a Hubbard U or long-range dispersion forces.", "caveats": ["Spin–orbit coupling, which is left out, may narrow this gap. In our tests on 266 insulators with bismuth, pooled over methods from PBE and r²SCAN to hybrids and G₀W₀, it took 0.45 eV off the gap in the median, and up to 1.7.", "Its PAW files were made for PBE, and in tests two programs' LDA formation energies typically differed by 0.01 eV per atom, and by 0.02 in oxides."]}, "structure": {"cell": {"a": 11.655, "b": 10.647, "c": 16.477, "beta": 134.59}, "sites": [["Bi", "4e", 0.0021, 0.1215, 0.244], ["Bi", "4e", 0.3374, 0.6241, 0.2531], ["Bi", "4e", 0.3471, 0.6231, 0.6014], ["Bi", "4e", 0.3497, 0.1217, 0.5972], ["Mo", "4e", 0.0039, 0.6256, 0.9217], ["Mo", "4e", 0.005, 0.6306, 0.5877], ["Mo", "4e", 0.3284, 0.6242, 0.9171], ["Mo", "4e", 0.3363, 0.1329, 0.9189], ["O", "4e", 0.088, 0.2401, 0.6844], ["O", "4e", 0.0898, 0.5078, 0.9021], ["O", "4e", 0.1029, 0.0117, 0.9115], ["O", "4e", 0.1008, 0.7459, 0.698], ["O", "4e", 0.1354, 0.2148, 0.039], ["O", "4e", 0.1486, 0.0468, 0.5976], ["O", "4e", 0.1531, 0.561, 0.5996], ["O", "4e", 0.1683, 0.6934, 0.0585], ["O", "4e", 0.2037, 0.5168, 0.8029], ["O", "4e", 0.2144, 0.2536, 0.9013], ["O", "4e", 0.2177, 0.7451, 0.9118], ["O", "4e", 0.2196, 0.0128, 0.8158], ["O", "4e", 0.433, 0.5409, 0.0437], ["O", "4e", 0.4459, 0.0593, 0.0539], ["O", "4e", 0.4576, 0.6999, 0.9093], ["O", "4e", 0.4568, 0.1917, 0.9007], ["O", "4e", 0.4713, 0.738, 0.7533], ["O", "4e", 0.4726, 0.0066, 0.748]], "relaxed_in": "LDA", "starting_structure": "a measured one from the Crystallography Open Database", "before_relaxation": {"space_group": "P2_1/c", "cell": {"a": 11.899, "b": 10.813, "c": 16.86, "beta": 134.76}, "sites": [["Bi", "4e", 0.0027, 0.1232, 0.2441], ["Bi", "4e", 0.3408, 0.6228, 0.253], ["Bi", "4e", 0.345, 0.6229, 0.6033], ["Bi", "4e", 0.3566, 0.1209, 0.6002], ["Mo", "4e", 0.0053, 0.625, 0.9216], ["Mo", "4e", 0.0079, 0.6272, 0.5893], ["Mo", "4e", 0.3301, 0.623, 0.9173], ["Mo", "4e", 0.3365, 0.1321, 0.9209], ["O", "4e", 0.075, 0.241, 0.674], ["O", "4e", 0.079, 0.505, 0.899], ["O", "4e", 0.091, 0.006, 0.907], ["O", "4e", 0.098, 0.74, 0.694], ["O", "4e", 0.137, 0.2, 0.038], ["O", "4e", 0.143, 0.056, 0.595], ["O", "4e", 0.158, 0.563, 0.605], ["O", "4e", 0.168, 0.687, 0.056], ["O", "4e", 0.211, 0.512, 0.808], ["O", "4e", 0.214, 0.249, 0.899], ["O", "4e", 0.22, 0.743, 0.909], ["O", "4e", 0.227, 0.011, 0.823], ["O", "4e", 0.432, 0.546, 0.044], ["O", "4e", 0.436, 0.066, 0.053], ["O", "4e", 0.449, 0.692, 0.903], ["O", "4e", 0.453, 0.187, 0.903], ["O", "4e", 0.467, 0.739, 0.752], ["O", "4e", 0.472, 0.007, 0.745]]}}, "values": {"volume_Å3_per_atom": 14.0, "density_g_per_cm3": 6.88, "formation_energy_eV_per_atom": -1.992, "band_gap_eV": 2.43, "least_direct_gap_eV": 2.47, "magnetic_order": "none"}, "measured": ["The calculation began from the structure of COD 1529758 (Chen and Sleight, Journal of Solid State Chemistry, 1986)."], "notes_on_the_results": {"notes": ["Relaxed Bi₂Mo₂O₉: space group P2_1/c, 104 atoms in the primitive cell, 14.00 Å³ per atom, 6.88 g/cm³", "Neighbours: Bi1 has 8 O at 2.33 to 2.47 Å [BiO₈ square antiprism]. Bi2 and Bi3 have 8 O at 2.14 to 2.73 Å. Bi4 has 8 O at 2.18 to 2.78 Å. Mo1, Mo2, Mo3 and Mo4 have 4 O at 1.74 to 1.79 Å [MoO₄ tetrahedron, angles 105 to 118°]. O1, O5, O7, O13 and O16 have 1 Mo at 1.74 to 1.76 Å and 1 Bi at 2.34 to 2.61 Å (Mo–O–Bi 129 to 141°). O2, O3 and O10 have 1 Mo at 1.77 to 1.79 Å and 2 Bi (1 at 2.37 to 2.45 and 1 at 2.73 to 2.78 Å). O4, O6, O8, O11, O12, O14 and O15 have 1 Mo at 1.77 to 1.79 Å and 2 Bi at 2.39 to 2.72 Å. O9 has 1 Mo at 1.77 Å and 1 Bi at 2.33 Å (Mo–O–Bi 134°). O17 and O18 have 3 Bi at 2.14 to 2.19 Å. The shortest Bi–Bi distance is 3.54 Å, Bi–Mo 3.74 Å and Mo–Mo 3.76 Å.", "Formation energy: −1.992 eV per atom, from rhombohedral Bi (space group R-3m), bcc Mo (space group Im-3m) and O₂ molecules.", "Magnetism: no moments survive from a start with parallel spins.", "Band gap (LDA): 2.43 eV, indirect, from the zone-boundary point k = (0, 0, 0.5) to a point near k = (0.17, 0, 0). At their nearest, the two edges' k-points lie 0.20 Å⁻¹ apart. The least direct gap is 2.47 eV, at a point near k = (0.11, 0, 0.22). Spin–orbit coupling, which is left out, may narrow this gap. In our tests on 266 insulators with bismuth, pooled over methods from PBE and r²SCAN to hybrids and G₀W₀, it took 0.45 eV off the gap in the median, and up to 1.7. Here k is in the reciprocal axes of the conventional cell."]}, "run_times": {"this_calculation": ["The learned potential PET-MAD, first guess at the structure, which DFT may not use (104 atoms): 50 s on 4 vCPUs (AMD EPYC).", "LDA single point, 2 runs (104 atoms): 68 s (8 k-points, spin-polarised) and 70 s (36 k-points) on 16 vCPUs.", "LDA relaxation (104 atoms, 8 k-points, 9 steps): 61 s on 16 vCPUs (AMD EPYC).", "LDA single point with band energies, 3 runs (104 atoms, 8 k-points): from 50 s (bands at 11 k-points) to 96 s (bands at 46 k-points) on 16 vCPUs (AMD EPYC), summing to 3.4 min.", "Together these used 1.9 vCPU-hours."]}}